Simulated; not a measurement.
{"material": "amorphous SiO₂/largely crystalline HfO₂ with an oxide layer of 75% V and 25% Ca", "family": "dipole layers between amorphous silica and largely crystalline hafnia", "design": {"dopant": "Ca", "codopant": "V", "share": 75}, "added_cations_1e14_per_cm2": {"Ca": 1.81, "V": 5.44}, "method": "Learned potentials made this structure. NEP89 quenched the two films, and PET-MAD relaxed them, and then, with every mass set to 25 u, melted the middle of the stack at 5000 K, held it at 3200 K for 4.5 ps, cooled it to 1400 K in 9 ps and then to 100 K, and relaxed it. r²SCAN at 500 eV (PAW, Γ point, dipole correction) then relaxed it for up to 12 steps, towards 0.12 eV/Å. Atoms tagged 0 stayed where the potentials put them, and those tagged 2 moved as one body. The undoped stacks' and crystalline oxides' values were calculated beforehand in the DFT code, with the same PAW files. A threshold shift is the vacuum step of a blank, which is the same stack with a layer of HfO₂, less this stack's.", "check_against_measurements": "This method missed its check: for six elements, differences between mean shifts were 0.32 V off, where 0.25 was allowed and predicting no change gives 0.44. That supports a large change's direction, and not its size. The other quantities are unchecked. No measured shift was compared for Ca. No measured shift was compared for V.", "limits": "There is no silicon channel, gate metal or fixed charge, and the layer was put at the interface by hand. The potentials have no explicit long-range electrostatics. PET-MAD's energies favour large dipoles more than r²SCAN's do, so it probably exaggerates differences between layers. The slab's free faces can set its gap. The melt's height is fixed by an assumed volume for each oxide, which the added thickness mostly repeats.", "note": "This is one small glass. Its step scatters from glass to glass by 0.6 to 1.2 V, depending on the layer, so only the mean of many is a prediction. A state's shares are as the DFT code divides it among the atoms, and another division would give other shares.", "zero_of_the_shifts": "The blank only adds HfO₂ to HfO₂, which should shift nothing, yet its vacuum step lies 0.26 ± 0.05 V from that of the stack with no layer, for an unknown cause. So the zero of these shifts is unsure by about that much, and those from the blank were mostly more negative than the measured ones.", "threshold_shift_of_all_cells_V": {"mean": -0.392, "standard_error": 0.072, "cells": 125, "mean_from_the_stack_with_no_layer": -0.116}, "r2SCAN": {"vacuum_step_hafnia_less_silica_eV": -2.38, "slab_gap_eV": 1.077, "highest_filled_state_shares": {"Si": 0.04, "O": 0.94, "Hf": 0.0, "V": 0.0, "Ca": 0.01}, "lowest_empty_state_shares": {"Si": 0.0, "O": 0.24, "Hf": 0.03, "V": 0.73, "Ca": 0.0}, "threshold_shift_V": 0.764, "largest_force_left_eV_per_angstrom": 0.064, "dopants": {"Ca": {"effective_coordination_number": 4.7, "oxygen_bond_angstrom": 2.361, "share_of_its_oxygens_on_Si": 0.45, "share_of_its_oxygens_on_Hf": 0.18}, "V": {"effective_coordination_number": 3.86, "oxygen_bond_angstrom": 1.726, "share_of_its_oxygens_on_Si": 0.0, "share_of_its_oxygens_on_Hf": 0.74}}, "Si_O_Si_bridges": 46, "oxygens_on_one_Si": 4, "O_O_bonds": 0}, "structure_from_the_learned_potentials": {"cell_angstrom": [10.5, 10.5, 30.0], "elements": "Si O Si O O O O O O Si O O O O Si Si O Si O Si O O O O Si O Si Si O O Si O O Si Si Si O O O Si O Si O O O Si Si Si Si O O O O O O O O O O O Si Si O O Si O O Si O O O O Hf O O O O O O O O O O O Hf Hf Hf O Hf O O O O O Hf Hf O O Hf O Hf O O O Hf O O O O Hf Hf O O Hf O O O O Hf Hf O O Hf Hf O O Hf O O Hf O O O Hf Hf O O O Hf O Hf O Hf O V O O V O O O O V O Ca O V O V O O O O O Ca O O O V", "tags": "1110101011001010111000011000011000001001101011011110011011100010000111001111212221121112122211122121222212112221222121112112111221111221122122221111111111111111111111111", "positions_angstrom": [[5.25, 9.139, 11.797], [10.342, 0.753, 10.471], [2.435, 8.797, 11.771], [9.895, 1.526, 6.407], [6.163, 2.367, 12.659], [2.95, 8.216, 5.685], [3.913, 8.443, 12.489], [3.954, 6.67, 9.11], [8.576, 1.621, 12.116], [9.015, 0.28, 11.318], [7.539, 0.433, 5.639], [5.524, 9.154, 5.61], [1.544, 7.385, 11.95], [8.316, 4.594, 8.051], [8.024, 8.474, 13.101], [4.426, 3.384, 8.933], [3.498, 2.101, 12.792], [7.249, 4.363, 9.268], [1.787, 2.374, 10.806], [0.412, 2.685, 6.95], [1.203, 8.597, 7.596], [1.874, 0.763, 8.574], [1.94, 2.366, 6.534], [7.512, 5.624, 10.272], [8.404, 5.654, 11.648], [10.326, 4.081, 6.385], [7.068, 9.426, 6.08], [8.041, 10.284, 8.68], [0.317, 2.795, 8.579], [5.413, 8.523, 10.3], [3.058, 3.134, 11.545], [9.375, 7.399, 7.63], [2.1, 6.208, 7.179], [9.219, 7.242, 6.013], [4.06, 9.236, 6.34], [2.875, 1.327, 7.384], [7.892, 1.331, 17.681], [3.12, 4.274, 8.604], [8.546, 5.795, 5.688], [7.511, 2.836, 11.881], [6.509, 8.931, 12.751], [1.636, 7.568, 6.406], [8.108, 6.979, 12.486], [5.764, 4.244, 8.58], [7.385, 3.057, 10.257], [4.939, 1.311, 12.866], [8.265, 1.59, 6.516], [4.12, 8.261, 9.352], [0.597, 6.763, 10.756], [4.338, 3.047, 10.511], [7.847, 10.292, 10.265], [0.289, 7.352, 5.48], [3.415, 0.221, 6.341], [9.993, 5.738, 11.319], [2.831, 8.846, 10.162], [9.588, 9.929, 8.344], [8.051, 4.269, 12.444], [4.995, 0.232, 11.649], [9.079, 9.536, 12.374], [7.849, 1.303, 8.094], [10.303, 8.498, 8.394], [2.657, 5.803, 8.654], [1.452, 5.941, 9.684], [7.112, 9.356, 7.712], [8.732, 4.411, 6.507], [4.313, 8.902, 7.891], [8.168, 8.371, 5.479], [0.938, 1.655, 9.626], [1.768, 10.055, 12.4], [10.431, 8.022, 9.941], [4.19, 2.051, 8.03], [7.878, 3.098, 6.014], [4.565, 6.951, 17.115], [2.721, 3.699, 18.981], [0.744, 6.463, 20.609], [7.82, 0.989, 20.854], [0.77, 4.325, 24.52], [2.364, 0.942, 18.864], [4.272, 4.325, 24.52], [0.771, 9.574, 24.521], [9.523, 1.916, 22.511], [1.087, 0.419, 20.921], [5.109, 4.865, 14.236], [7.772, 9.573, 24.52], [4.155, 9.699, 15.543], [6.094, 7.265, 20.399], [8.06, 10.325, 18.99], [4.273, 9.574, 24.52], [4.458, 4.585, 19.143], [6.022, 9.891, 22.701], [6.02, 1.918, 22.511], [9.523, 9.891, 22.7], [4.171, 0.789, 20.771], [1.855, 2.343, 16.285], [8.582, 7.102, 16.244], [2.521, 8.423, 24.091], [4.268, 7.134, 24.458], [3.956, 0.635, 17.09], [9.523, 3.174, 24.093], [0.634, 10.416, 17.511], [4.272, 5.759, 22.99], [7.774, 4.324, 24.521], [7.774, 7.132, 24.461], [4.273, 1.884, 24.468], [9.302, 7.061, 20.057], [2.522, 4.643, 22.702], [2.278, 10.347, 15.454], [7.758, 6.04, 20.882], [9.523, 4.638, 22.698], [6.022, 3.174, 24.094], [9.523, 8.423, 24.092], [5.784, 6.284, 18.734], [0.772, 7.132, 24.465], [4.273, 0.512, 22.995], [2.516, 7.169, 22.507], [6.491, 6.475, 16.106], [0.773, 1.883, 24.466], [1.443, 5.124, 15.453], [8.03, 3.202, 17.717], [2.633, 7.157, 20.271], [2.524, 1.921, 22.513], [8.18, 8.386, 14.687], [2.579, 2.351, 20.384], [2.522, 3.176, 24.095], [9.825, 1.08, 19.326], [6.023, 0.276, 19.159], [4.127, 10.076, 19.029], [6.023, 4.641, 22.703], [6.023, 7.167, 22.509], [5.944, 1.933, 20.39], [7.586, 8.503, 19.939], [0.603, 3.003, 20.708], [10.476, 8.117, 15.971], [7.773, 0.509, 22.993], [0.772, 5.761, 22.991], [6.124, 3.317, 18.904], [4.234, 5.914, 20.847], [7.772, 1.882, 24.463], [0.774, 0.511, 22.994], [10.029, 9.068, 19.672], [7.774, 5.758, 22.991], [9.525, 7.166, 22.509], [6.022, 8.424, 24.091], [2.523, 9.895, 22.704], [9.587, 2.274, 20.574], [3.848, 7.705, 15.383], [9.234, 5.582, 15.262], [0.821, 10.154, 19.427], [4.857, 8.904, 17.453], [4.428, 8.469, 20.256], [2.145, 8.97, 19.337], [7.01, 3.626, 16.028], [2.183, 0.926, 16.891], [2.701, 4.539, 12.131], [2.873, 5.906, 13.799], [3.166, 6.44, 18.49], [10.489, 4.312, 15.491], [4.402, 3.262, 20.77], [5.863, 4.844, 15.675], [8.604, 3.401, 19.855], [10.496, 3.2, 14.277], [9.816, 3.613, 17.024], [4.964, 0.446, 14.249], [4.594, 4.806, 16.885], [1.147, 1.228, 13.645], [8.504, 9.266, 17.246], [9.01, 6.588, 18.202], [9.98, 0.208, 15.037], [9.965, 9.674, 16.291]]}, "structure_after_r2SCAN": {"cell_angstrom": [10.5, 10.5, 30.0], "elements": "Si O Si O O O O O O Si O O O O Si Si O Si O Si O O O O Si O Si Si O O Si O O Si Si Si O O O Si O Si O O O Si Si Si Si O O O O O O O O O O O Si Si O O Si O O Si O O O O Hf O O O O O O O O O O O Hf Hf Hf O Hf O O O O O Hf Hf O O Hf O Hf O O O Hf O O O O Hf Hf O O Hf O O O O Hf Hf O O Hf Hf O O Hf O O Hf O O O Hf Hf O O O Hf O Hf O Hf O V O O V O O O O V O Ca O V O V O O O O O Ca O O O V", "tags": "1110101011001010111000011000011000001001101011011110011011100010000111001111212221121112122211122121222212112221222121112112111221111221122122221111111111111111111111111", "positions_angstrom": [[5.277, 9.249, 11.722], [10.356, 0.803, 10.454], [2.442, 8.882, 11.706], [9.895, 1.526, 6.407], [6.195, 2.512, 12.573], [2.95, 8.216, 5.685], [3.931, 8.6, 12.455], [3.954, 6.67, 9.11], [8.597, 1.672, 12.102], [9.029, 0.341, 11.28], [7.539, 0.433, 5.639], [5.524, 9.154, 5.61], [1.607, 7.445, 11.92], [8.316, 4.594, 8.051], [8.043, 8.57, 13.006], [4.426, 3.384, 8.933], [3.541, 2.178, 12.743], [7.251, 4.401, 9.253], [1.799, 2.411, 10.808], [0.412, 2.685, 6.95], [1.203, 8.597, 7.596], [1.874, 0.763, 8.574], [1.94, 2.366, 6.534], [7.514, 5.674, 10.251], [8.414, 5.728, 11.619], [10.326, 4.081, 6.385], [7.068, 9.426, 6.08], [8.041, 10.284, 8.68], [0.317, 2.795, 8.579], [5.43, 8.534, 10.278], [3.079, 3.205, 11.498], [9.375, 7.399, 7.63], [2.1, 6.208, 7.179], [9.219, 7.242, 6.013], [4.06, 9.236, 6.34], [2.875, 1.327, 7.384], [8.165, 1.594, 17.405], [3.12, 4.274, 8.604], [8.546, 5.795, 5.688], [7.578, 2.916, 11.842], [6.523, 9.044, 12.695], [1.636, 7.568, 6.406], [8.064, 7.051, 12.452], [5.764, 4.244, 8.58], [7.45, 3.104, 10.228], [5.006, 1.434, 12.722], [8.265, 1.59, 6.516], [4.136, 8.257, 9.334], [0.628, 6.804, 10.754], [4.368, 3.052, 10.502], [7.838, 10.344, 10.262], [0.289, 7.352, 5.48], [3.415, 0.221, 6.341], [10.009, 5.822, 11.349], [2.853, 8.88, 10.117], [9.588, 9.929, 8.344], [8.105, 4.341, 12.424], [5.036, 0.34, 11.515], [9.128, 9.575, 12.291], [7.849, 1.303, 8.094], [10.303, 8.498, 8.394], [2.657, 5.803, 8.654], [1.458, 5.951, 9.693], [7.112, 9.356, 7.712], [8.732, 4.411, 6.507], [4.313, 8.902, 7.891], [8.168, 8.371, 5.479], [0.957, 1.679, 9.613], [1.746, 10.138, 12.289], [10.452, 8.052, 9.945], [4.19, 2.051, 8.03], [7.878, 3.098, 6.014], [4.849, 7.168, 16.874], [3.015, 3.964, 18.699], [1.059, 6.752, 20.386], [8.116, 1.318, 20.586], [1.076, 4.673, 24.25], [2.628, 1.229, 18.586], [4.577, 4.674, 24.25], [1.077, 9.922, 24.251], [9.829, 2.264, 22.241], [1.374, 0.756, 20.655], [5.333, 5.121, 13.972], [8.077, 9.921, 24.25], [4.314, 9.852, 15.322], [6.402, 7.556, 20.128], [8.329, 10.621, 18.725], [4.578, 9.922, 24.25], [4.747, 4.854, 18.893], [6.328, 10.239, 22.431], [6.326, 2.266, 22.241], [9.828, 10.239, 22.43], [4.448, 1.094, 20.492], [2.109, 2.579, 15.993], [8.832, 7.306, 16.031], [2.826, 8.772, 23.821], [4.574, 7.482, 24.188], [4.185, 0.843, 16.813], [9.828, 3.522, 23.823], [0.887, 10.663, 17.274], [4.578, 6.107, 22.72], [8.079, 4.672, 24.251], [8.08, 7.48, 24.191], [4.579, 2.232, 24.198], [9.617, 7.338, 19.811], [2.827, 4.991, 22.432], [2.448, 10.548, 15.223], [8.059, 6.341, 20.626], [9.828, 4.986, 22.428], [6.328, 3.522, 23.824], [9.828, 8.771, 23.822], [6.089, 6.532, 18.494], [1.078, 7.48, 24.195], [4.579, 0.86, 22.725], [2.822, 7.518, 22.237], [6.749, 6.64, 15.885], [1.078, 2.231, 24.196], [1.678, 5.351, 15.213], [8.272, 3.461, 17.417], [2.944, 7.457, 20.008], [2.829, 2.269, 22.242], [8.262, 8.589, 14.587], [2.854, 2.639, 20.108], [2.828, 3.524, 23.825], [10.114, 1.354, 19.065], [6.305, 0.556, 18.906], [4.412, 10.356, 18.757], [6.329, 4.989, 22.432], [6.328, 7.515, 22.239], [6.228, 2.227, 20.121], [7.898, 8.794, 19.685], [0.887, 3.329, 20.414], [10.698, 8.347, 15.676], [8.079, 0.857, 22.723], [1.077, 6.109, 22.721], [6.417, 3.579, 18.631], [4.543, 6.222, 20.596], [8.078, 2.23, 24.193], [1.079, 0.859, 22.724], [10.37, 9.322, 19.451], [8.08, 6.106, 22.721], [9.831, 7.514, 22.239], [6.328, 8.772, 23.821], [2.829, 10.243, 22.433], [9.878, 2.582, 20.282], [4.034, 7.852, 15.196], [9.471, 5.82, 15.006], [1.11, 10.442, 19.169], [5.113, 9.126, 17.198], [4.737, 8.764, 19.982], [2.446, 9.262, 19.09], [7.248, 3.815, 15.714], [2.422, 1.167, 16.622], [2.76, 4.629, 12.042], [3.096, 6.129, 13.574], [3.46, 6.679, 18.263], [10.726, 4.548, 15.238], [4.693, 3.556, 20.511], [6.097, 5.037, 15.402], [8.896, 3.694, 19.549], [10.706, 3.433, 14.033], [10.077, 3.856, 16.777], [5.154, 0.587, 14.093], [4.855, 5.018, 16.641], [1.241, 1.422, 13.405], [8.793, 9.508, 17.052], [9.306, 6.828, 17.982], [10.129, 0.441, 14.808], [10.212, 9.901, 16.048]]}, "run_times": ["melt and quench of 2 cells with the learned potential PET-MAD, 64 runs (169 atoms): 3,159 to 12,857 s each on 4 vCPUs (AMD EPYC, Intel Xeon).", "r²SCAN relaxation, 128 runs (169 atoms): 112 to 1,063 s each on 16 vCPUs (AMD EPYC, Intel Xeon).", "HSE06 single point, 4 runs (169 atoms): 953 to 1,256 s each on 16 vCPUs (AMD EPYC, Intel Xeon)."]}